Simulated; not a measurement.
{"formula": "KFeHfS3", "space_group": "P2_1/m", "property": "refractive index and optical absorption", "method": {"name": "r²SCAN by independent particles, moved to HSE06's gap, without excitons, local fields, phonons or spin–orbit coupling", "program": "dft", "known_error": "We have no test on magnets, and in our tests on 54 other crystals with direct gaps over 1.2 eV, it missed the refractive index measured below the gap by 3% on average."}, "notes": ["HSE06 can open a false gap in a magnetic chalcogenide, pnictide or intermetallic compound of V, Cr, Fe, Co or Ni that is really a metal, or make a real gap far too wide: in one of our tests three times the measured one.", "The onsets share the error of HSE06's gap. In our tests on 44 magnetic insulators of 3d metals, HSE06 missed the measured gap, mostly an edge of absorption, by 0.7 eV on average, and was usually too wide.", "The remaining notes are on the crystal's structure and ground state.", "r²SCAN's large moments can open a gap in a chalcogenide or pnictide of Fe, Co or Ni that is really a metal, as FeSe is, though a real gap may also be over twice as wide.", "r²SCAN can choose the wrong magnetic order, or give one to a crystal that really has none.", "r²SCAN puts the magnetic metals Cr, Fe and Co too low in energy beside many of their compounds, so this crystal's energy above the hull may be too high."], "caution": "Some of these results are doubtful; see the notes after them.", "structure": {"cell": {"a": 8.456, "b": 3.714, "c": 9.185, "beta": 112.38}, "sites": [["K", "2e", 0.2238, 0.25, 0.246], ["Fe", "2e", 0.0928, 0.25, 0.6089], ["Hf", "2e", 0.6899, 0.25, 0.1596], ["S", "2e", 0.1176, 0.25, 0.8678], ["S", "2e", 0.5299, 0.25, 0.8522], ["S", "2e", 0.792, 0.25, 0.4653]], "relaxed_in": "r²SCAN", "starting_structure": "a calculated one from the Alexandria database"}, "values": {"refractive_index_at_long_wavelengths": 2.63, "electronic_permittivity": 6.91, "refractive_index_at_589_nm": 3.03, "refractive_index_at_589_nm_by_polarisation": {"at 32° from a": 2.37, "at 54° from c": 3.42, "along b": 3.26}, "birefringence_at_long_wavelengths": 0.52, "birefringence_at_589_nm": 1.047, "abbe_number": null, "onset_of_direct_absorption_at_1_per_μm_eV": 1.69, "onset_above_band_gap_eV": 0.61, "onset_of_direct_absorption_at_10_per_μm_eV": 2.04, "direct_absorption_at_589_nm_per_μm": 15, "efficiency_of_an_ideal_solar_cell_0.5_μm_thick_by_direct_absorption_percent": 22.6}, "ground_state": {"method": "r²SCAN", "program": "dft", "energy_above_hull_meV_per_atom": 23, "magnetic_order": "antiferromagnetic"}, "notes_on_the_results": {"notes": ["Every transition is moved up by 0.73 eV, which makes the least direct gap 1.17 eV, as in HSE06. The band gap in HSE06 is 1.08 eV, and without phonons nothing is absorbed between the two.", "The transition across r²SCAN's least direct gap, at Γ, is weak: its Kane energy 2|p|²/m is 0.01 eV, as a mean over polarisations. The first transition at that point whose mean Kane energy is 1 eV or more lies 2.42 eV higher.", "Direct absorption that is under 1 per μm, but can still matter in a thick piece, begins at the least direct gap of 1.17 eV.", "Some polarisation reaches 1 per μm at 1.22 eV, and at 1.72 eV all of them do, a spread of 0.50 eV. The first polarisation lies along c and the last at 3° from a, 65° apart. In between, the strongest absorption falls back to 1.0 per μm, at 1.56 eV.", "Up to 8 eV, the mean ε₂, smoothed by 0.1 eV, has peaks of 3.8 at 2.2 eV, 5.1 at 3.3 eV, 6.5 at 3.8 eV and 6.4 at 7.2 eV.", "Light of 589 nm lies above the direct gap, so the index there is the real part of a complex one, which we haven't tested and which can change fast with the wavelength. The mean index doesn't rise from 656 nm to 486, where it is 2.96 and 2.84, so it has no Abbe number.", "Sunlight (AM1.5G) offers 44.5 mA/cm² above the band gap of 1.08 eV, of which a film 500 nm thick on a mirror, with no reflection at its front, absorbs 31.3 by direct transitions. With only the radiative loss of a perfect absorber with that gap, a film's efficiency would be 22.6%. That is as uncertain as the absorption near the edge.", "The shift exceeds the gap that it corrects, so the strength of the absorption near the edge is uncertain. Where that absorption is strong, the index is uncertain too, even at long wavelengths. In a magnet one shift for all transitions is crude, and those within an ion's own shell, which colour many such crystals, are missing."]}, "run_times": {"this_property": ["HSE06 single point with band energies (12 atoms, 36 k-points, bands at 6 k-points, spin-polarised): 34 s on 16 vCPUs (AMD EPYC).", "r²SCAN single point with independent-particle optics (12 atoms, 168 k-points, 84-point k-mesh for the optics, 140 bands, k·p interpolation between the k-points, spin-polarised): 77 s on 16 vCPUs (Intel Xeon).", "r²SCAN single point with independent-particle optics (12 atoms, 168 k-points, 1 k-point for the optics, 36 empty bands, spin-polarised): 1.9 min on 16 vCPUs (Intel Xeon).", "Together these used 60 vCPU-minutes."]}}